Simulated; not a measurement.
{"formula": "MnAl6", "space_group": "Cmcm", "property": "magnetic ordering temperature, exchange couplings and magnons", "method": {"name": "r²SCAN linear response, with a classical Monte Carlo", "program": "The DFT code and UppASD 6.0.2"}, "notes": ["The spins are turned slightly, with all the electrons free to relax, and the energy is mapped on E = −Σ J e·e over pairs of unit vectors, so a positive J favours parallel spins.", "The model leaves out anisotropy, which can hold a collinear order against a small gain.", "The Curie–Weiss temperature is much rougher than an ordering temperature, and can have the wrong sign where couplings compete.", "A coupling's neighbours are the number of such pairs that an atom of its first site has, on average.", "The remaining notes are on the crystal's structure and ground state.", "r²SCAN can give a metal moments that are too large, or that the real one lacks, and can choose the wrong order."], "caution": "Some of these results are doubtful; see the notes after them.", "values": {"neel_temperature_K": null, "mean_field_temperature_K": null, "curie_weiss_temperature_K": -586, "model_keeps_the_order": false, "magnon_bandwidth_meV": null, "mean_spins_with_what_they_induce_μB": {"Mn": 1.02}, "chief_couplings": [{"pair": "Mn–Mn", "distance_Å": 4.43, "neighbours": 2, "spins": "opposed", "J_meV": -10.5}, {"pair": "Mn–Mn", "distance_Å": 4.94, "neighbours": 4, "spins": "parallel", "J_meV": 8.1}, {"pair": "Mn–Mn", "distance_Å": 6.4, "neighbours": 4, "spins": "opposed", "J_meV": -4.7}, {"pair": "Mn–Mn", "distance_Å": 6.43, "neighbours": 2, "spins": "parallel", "J_meV": -12.8}, {"pair": "Mn–Mn", "distance_Å": 6.87, "neighbours": 4, "spins": "opposed", "J_meV": -11.7}, {"pair": "Mn–Mn", "distance_Å": 8.71, "neighbours": 4, "spins": "opposed", "J_meV": -7.9}]}, "structure": {"cell": {"a": 7.502, "b": 6.427, "c": 8.815}, "sites": [["Mn", "4c", 0, 0.0382, 0.25], ["Al", "8e", 0.1748, 0, 0], ["Al", "8f", 0, 0.3581, 0.1001], ["Al", "8g", 0.1835, 0.7111, 0.25]], "relaxed_in": "r²SCAN", "starting_structure": "a calculated one from the Materials Project"}, "ground_state": {"method": "r²SCAN", "program": "dft", "energy_above_hull_meV_per_atom": 16, "magnetic_order": "antiferromagnetic"}, "notes_on_the_results": {"notes": ["In this calculation it is a metal.", "All of one atom's couplings add up to: Mn +117 meV. In such a sum each counts as positive where it favours this order. The model fades them out between 12 and 24 Å, and each sum is of the faded ones, though the chief couplings are given whole. In the model, parallel spins lie 134 meV per spin above this order, with the structure held.", "Cooled in UppASD, the model ends in a spiral or canted state, 0.38 meV per spin below this order. That gain is 0.6% of the cooled state's energy. In that state the Mn–Mn pairs at 6.43 Å that are parallel in this order have a mean cosine of +0.50, and the Mn–Mn pairs at 10.34 Å that are parallel in this order have a mean cosine of 0.00.", "In a classical Monte Carlo (UppASD) the cooled state orders at 333 K, against 455 K in mean field. Since that state isn't the collinear order that was calculated, neither of its temperatures is given as a value. Couplings from small turns may not hold so far from the calculated order, so they suggest only that turning some spins would lower it. Moments this small change their size as they turn, which the model leaves out, so the temperatures may be wrong by a factor of two or more.", "The response is on a k-mesh of 500 points, with a smearing of 0.1 eV.", "A metal's distant couplings converge slowly. In our test on 142 metals of up to 16 atoms, by the force theorem, a k-mesh 1.5 times as fine, with the couplings faded out by 36 Å, changed the mean-field temperature by a median 1%. It changed those stiffnesses and magnon speeds that we would give as values by a median 3%, and one in ten by over 14%, and it reversed the order's stability against small turns in 9 of the metals."]}, "run_times": {"this_property": ["r²SCAN single point (14 atoms, 72 k-points, spin-polarised, light settings): 30 s on 4 vCPUs (AMD EPYC).", "r²SCAN single point with exchange couplings (14 atoms, 500 k-points, spin-polarised): 5.7 min on 8 vCPUs (Intel Xeon).", "UppASD, classical Heisenberg Monte Carlo temperature scan with the model's ground state (2 spins and 534 couplings per cell, supercells of some thousands of spins): 6.5 min on 2 vCPUs (AMD EPYC).", "Together these used 60 vCPU-minutes."]}}